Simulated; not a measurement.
{"material": "amorphous Si₆₉H₂₀N₁₁ at 2.355 g/cm³", "nominal_atomic_percent": {"H": 20.0, "N": 11.0, "Si": 69.0}, "how_its_cells_were_made": "Learned potentials (NEPs) cooled 6 melts of about 116 atoms (starting temperature 2700 to 3100 K) at 5.8 to 27 K/ps, at the stated density. Of several coolings of each, the amorphous one of lowest energy was annealed by the learned potential PET-MAD. The amorphous ones were 6 from NEP89. VASP, in r²SCAN+rVV10 without spin, then relaxed each glass's atoms at 0 K. Springs hindered gas molecules from forming while it was hot. The density is an input. So fast a quench leaves far more dangling bonds than a real film has, and the composition may really crystallise or unmix.", "cells": 6, "density": {"method": "It's an input.", "g_per_cm3": 2.36}, "pressure": {"method": "The static pressure at that density, in r²SCAN+rVV10 by our DFT code.", "known_error": "It was within 1.5 GPa of VASP's in 19 films. It depends on the quench, and isn't a prediction of a deposited film's stress.", "gpa": 3.7}, "thermal_conductivity": {"method": "Calculated by the harmonic theory of Allen and Feldman, in r²SCAN+rVV10 without spin, by our plane-wave PAW DFT code. That relaxed each cell's atoms again at its volume, to 0.003 eV/Å, and found its force constants by perturbation theory, at 500 eV and the k-point (¼, ¼, ¼). They were interpolated to 4×4×4 wavevectors, with the long-ranged forces of the Born charges. Those forces are left out in cells 4 and 5, where the filled and empty levels at that k-point, which may be a defect's, lie within 0.5 eV, and the levels there are smeared by 0.05 eV. A mode's diffusivity sums its couplings to the others by the heat flux, and we gave that sum's delta function a Gaussian's standard deviation of 1.2 to 1.3 meV, which is four spacings of the lower half of the modes. The modes have Bose–Einstein statistics, and the structure is frozen at every temperature. Anharmonicity, the long free paths of sound waves, any electrons' heat and a film's interfaces are left out.", "known_error": "It failed its check, and can read far too low. For 17 films of silicon nitride, silicon and carbon at room temperature, it gave a median 0.7 of the measured value, and 0.4 to 1.0 for eight in ten. It told them apart no better than one constant does. Hydrogenated silicon came out at a third of the measured value, and a bulk diamond-like carbon at under a tenth. Three carbon films read 0.8 to 1.5 at room temperature, and 0.4 to 0.9 at 100 K.", "numerical_tests": "In tests on ten networks' cells, more k-points moved the value at 300 K by 1% or less, and the Born charges' forces by up to 3%. Twice the atoms raised silicon's by 11%. VASP's force constants, with our own sum, agreed within about 1% in one cell.", "cautions": ["Some of these results are doubtful; see the notes after them."], "at_300_k_w_per_m_k": 0.675, "its_standard_error_over_the_cells": 0.02, "by_cell_at_300_k_w_per_m_k": {"1": 0.675, "2": 0.714, "3": 0.731, "4": 0.631, "5": 0.634, "6": 0.668}, "thermal_diffusivity_at_300_k_mm2_per_s": 0.367, "by_temperature_w_per_m_k": {"100 K": 0.39, "150 K": 0.518, "200 K": 0.596, "250 K": 0.644, "300 K": 0.675, "400 K": 0.711, "500 K": 0.73, "600 K": 0.741}, "notes_on_the_results": {"cautions": ["In cell 3, halving or doubling the Gaussian changes the value at 300 K by 10%.", "In cells 1, 2, 3, 5 and 6, halving or doubling the Gaussian changes the value at 100 K by 11 to 18%."]}}, "minimum_thermal_conductivity": {"method": "Cahill and Pohl's formula, for comparison, with the speeds of sound from Voigt's averages of VASP's r²SCAN+rVV10 elastic constants. For those a learned potential proposed how the ions follow a strain.", "known_error": "For 17 films, the value at 300 K was a median 0.75 of the measured one, and 0.55 to 1.5 for eight in ten. It told them apart no better than one constant does.", "longitudinal_and_transverse_speeds_km_per_s": [7.72, 4.37], "at_300_k_w_per_m_k": 1.2, "at_high_temperature_w_per_m_k": 1.5}, "thermodynamics": {"method": "Our harmonic sums over the same r²SCAN+rVV10 modes of our DFT code, at constant volume.", "known_error": "They weren't checked against measurements. They leave out anharmonicity, expansion, the glass transition and the configurational entropy.", "heat_capacity_j_per_g_k": {"100 K": 0.283, "150 K": 0.452, "200 K": 0.591, "250 K": 0.699, "300 K": 0.781, "400 K": 0.891, "500 K": 0.959, "600 K": 1.0}, "vibrational_entropy_at_300_k_j_per_k_and_mole_of_atoms": 15.6, "zero_point_energy_mev_per_atom": 101.0}, "vibrations": {"method": "Our sums over the same harmonic r²SCAN+rVV10 modes and Allen–Feldman diffusivities of our DFT code, with the cells pooled. A participation ratio is 1 where all atoms share a mode's energy equally.", "known_error": "They weren't checked against measurements. In four cells of various glasses, VASP's wavenumbers agreed within about 5 cm⁻¹ (root mean square). So small a cell describes the lowest band poorly, and overstates a localised mode's participation ratio.", "columns": ["per cent of the modes", "their mean diffusivity in mm²/s", "per cent of the conductivity at 300 K", "their mean participation ratio at Γ", "per cent of the infrared intensity at Γ, by the Born charges of cells 1, 2, 3 and 6"], "by_wavenumber_per_cm": {"0 to 200": [22.4, 0.656, 58.7, 0.41, 1.3], "200 to 400": [23.2, 0.381, 30.9, 0.38, 4.0], "400 to 600": [28.8, 0.121, 9.6, 0.25, 11.2], "600 to 800": [9.6, 0.03, 0.5, 0.05, 25.9], "800 to 1000": [8.0, 0.035, 0.3, 0.07, 38.9], "1000 to 1200": [1.3, 0.009, 0.0, 0.03, 2.7], "1800 to 2000": [0.2, 0.0, 0.0, 0.01, 1.4], "2000 to 2200": [3.9, 0.002, 0.0, 0.01, 10.6], "2200 to 2400": [2.2, 0.003, 0.0, 0.01, 3.7], "3400 to 3600": [0.3, 0.0, 0.0, 0.01, 0.3]}}, "dielectric_response": {"method": "Perturbation theory in r²SCAN+rVV10 by our DFT code, on a shifted 2×2×2 mesh, with the ions' part from the harmonic modes at Γ. One soft mode can dominate that part in a cell, so these are medians over cells 1, 2, 3 and 6.", "known_error": "These weren't checked against measurements, and defect levels in a quenched cell's gap can inflate them. In 16 cells the electronic constant was a median 7% above that of a method in VASP, and the static one 11%.", "electronic_dielectric_constant": 12.7, "static_dielectric_constant": 15.6, "mean_born_charges_e": {"H": -0.63, "N": -3.35, "Si": 0.73}}, "run_times": ["r²SCAN+rVV10 relaxation, perturbation theory with a field and Allen–Feldman sums in our DFT code, 4 runs (116 atoms): 1,614 to 1,750 s each on 16 vCPUs (AMD EPYC).", "r²SCAN+rVV10 relaxation, perturbation theory and Allen–Feldman sums in our DFT code, 2 runs (116 atoms): 1,406 to 1,551 s each on 16 vCPUs (AMD EPYC)."]}